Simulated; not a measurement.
{"formula": "Rb6OBr4", "space_group": "R-3c", "property": "lattice thermal conductivity", "of": {"temperature_K": 300}, "method": {"name": "the phonons' Boltzmann equation with three-phonon, four-phonon and isotope scattering, and wave-like tunnelling between branches, on forces from r²SCAN+rVV10", "program": "The DFT code, phono3py 4.13 and FourPhonon 1.3, with our own scripts for the force constants", "known_error": "In our test of r²SCAN near 300 K on 7 crystals with such strongly damped phonons, it was typically a factor of 1.4 from the measured value, and mostly too low."}, "notes": ["The conductivity is a mean over directions, for the perfect lattice as it is at 0 K, whether or not that survives to this temperature.", "The force constants were fitted to the forces in 64 randomly displaced supercells, with Born charges found by perturbation theory with r²SCAN.", "The strongest bonds set the cubic forces' share, which says little of a loosely held atom.", "The carriers' medians are weighted by the heat that each mode carries, and that of the free path needn't be the product of the other two. These medians follow whichever modes still carry the heat, so more scattering can raise them.", "Branches are counted from the lowest at each wavevector.", "The phonons' mesh has 375 wavevectors, and a listed mode's share of the heat is that of all its equivalent wavevectors together. The modes nearest Γ also stand for the longer waves that the mesh misses, so their shares, and those of the lowest frequencies, depend on the mesh.", "Tunnelling between branches is in the conductivity, and is left out of the shares of the heat and of the medians.", "An element's sites are numbered in the order in which the structure lists them.", "Wavevectors q are in the reciprocal axes of the conventional cell.", "The remaining notes are on the crystal's structure and ground state.", "The gap in r²SCAN+rVV10 is typically 20 to 30% too narrow, by our tests."], "caution": "Some of these results are doubtful; see the notes after them.", "structure": {"cell": {"a": 12.864, "c": 16.465}, "sites": [["Rb", "36f", 0.0253, 0.1823, 0.4041], ["O", "6b", 0, 0, 0], ["Br", "6a", 0, 0, 0.25], ["Br", "18e", 0.3711, 0, 0.25]], "relaxed_in": "r²SCAN+rVV10", "starting_structure": "a measured one from the Crystallography Open Database"}, "values": {"conductivity_W_per_m_K": 0.4, "conductivity_by_axis_W_per_m_K": {"a": 0.33, "b": 0.33, "c": 0.54}, "isotopically_pure_conductivity_W_per_m_K": 0.4, "conductivity_in_100_nm_grains_W_per_m_K": 0.37, "conductivity_by_axis_within_one_100_nm_grain_W_per_m_K": {"a": 0.3, "b": 0.3, "c": 0.5}, "frequency_below_which_heat_is_carried_in_100_nm_grains_cm-1": {"50%": 27, "90%": 82}, "percent_of_heat_by_the_lowest_three_branches_in_100_nm_grains": 53, "lattice_thermal_diffusivity_mm2_per_s": 0.35, "isochoric_heat_capacity_MJ_per_m3_K": 1.13, "heat_carriers": {"median_free_path_nm": 6.9, "median_speed_km_per_s": 1.4, "median_lifetime_ps": 4.4, "percent_of_heat_capacity_that_carries_half_the_heat": 0.97}, "frequency_below_which_heat_is_carried_cm-1": {"50%": 24, "90%": 78}, "percent_of_heat_by_frequency_cm-1": {"0 to 20": 41, "20 to 40": 32, "40 to 60": 11, "60 to 80": 6, "80 to 100": 4, "100 to 120": 1, "over 120": 4}, "percent_of_heat_by_branch": {"1": 20, "2": 21, "3": 17, "4": 6, "5": 8, "6": 2, "7 to 66": 26}, "modes_that_carry_the_most_heat": [{"branch": 3, "at": "q = (1/5, 0, 0)", "equivalent_wavevectors": 6, "frequency_cm-1": 15, "speed_km_per_s": 2.4, "lifetime_ps": 11, "percent_of_heat": 4.5}, {"branch": 2, "at": "q = (1/5, 0, 0)", "equivalent_wavevectors": 6, "frequency_cm-1": 10, "speed_km_per_s": 1.7, "lifetime_ps": 20, "percent_of_heat": 3.9}, {"branch": 1, "at": "q = (1/5, 0, 0)", "equivalent_wavevectors": 6, "frequency_cm-1": 8, "speed_km_per_s": 1.4, "lifetime_ps": 24, "percent_of_heat": 3.2}, {"branch": 3, "at": "q = (1/5, 0, 1/5)", "equivalent_wavevectors": 6, "frequency_cm-1": 20, "speed_km_per_s": 2.7, "lifetime_ps": 8.3, "percent_of_heat": 3.2}, {"branch": 3, "at": "q = (0, 1/5, 1/5)", "equivalent_wavevectors": 6, "frequency_cm-1": 20, "speed_km_per_s": 2.7, "lifetime_ps": 7.2, "percent_of_heat": 2.9}, {"branch": 3, "at": "q = (0, 0, 1/5)", "equivalent_wavevectors": 2, "frequency_cm-1": 12, "speed_km_per_s": 3.0, "lifetime_ps": 21, "percent_of_heat": 2.8}, {"branch": 1, "at": "q = (0, 1/5, 1/5)", "equivalent_wavevectors": 6, "frequency_cm-1": 10, "speed_km_per_s": 1.4, "lifetime_ps": 21, "percent_of_heat": 2.3}, {"branch": 2, "at": "q = (0, 1/5, 1/5)", "equivalent_wavevectors": 6, "frequency_cm-1": 11, "speed_km_per_s": 1.4, "lifetime_ps": 17, "percent_of_heat": 1.9}], "heat_capacity_weighted_anharmonic_linewidth_percent_of_frequency": 5.4, "cubic_forces_at_classical_thermal_displacements_percent_of_harmonic": 30, "four_phonon_percent_of_heat_carrying_phonons_scattering": 14, "tunnelling_percent_of_conductivity": 37}, "ground_state": {"method": "r²SCAN+rVV10", "program": "dft", "energy_above_hull_meV_per_atom": 0, "magnetic_order": "none"}, "notes_on_the_results": {"notes": ["The conductivity would be 19% higher without four-phonon scattering, and unchanged in the relaxation-time approximation.", "Our own correction for the longest sound waves, which phono3py's mesh samples poorly, gives 8% of the conductivity.", "The grains' walls are taken to scatter every phonon. The conductivity in grains includes 0.15 W/(m K) of tunnelling, which was calculated again with the walls' scattering added to the modes' widths. The values by axis within one grain include tunnelling.", "Tunnelling isn't calculated again for the mean values without four-phonon scattering and with one isotope of each element, but is held at 0.15 W/(m K).", "By the fitted force constants, the lowest optical mode at Γ is 24 cm⁻¹, with 55% of its kinetic energy on Br (39% on Br1 and 16% on Br2) and 45% on Rb; and the lowest mode of the waves that double the cell, at q = (1/2, 0, 1/2), is 24 cm⁻¹, with 51% of its kinetic energy on Rb and 48% on Br (25% on Br2 and 23% on Br1). Under 40 cm⁻¹ the fit can be off by tens of cm⁻¹, and can hide a weak instability. A mode can be low because its atoms are heavy, so these shares needn't show which atom is held most loosely.", "At 300 K its phonons are strongly damped. Heat then also shifts their frequencies, which is left out, and can change the value by a third or more.", "A separate calculation of its harmonic spectrum, by frozen waves, found no imaginary mode at its own wavevectors."]}, "run_times": {"this_property": ["Drawing of randomly displaced supercells: 2 s on 4 vCPUs (AMD EPYC).", "r²SCAN+rVV10 single point, 68 runs: from 14 s (66 atoms, 4 k-points) to 76 s (110 atoms, 2×2×2 k-mesh) on 16 vCPUs (AMD EPYC), summing to 30 min.", "r²SCAN DFPT permittivity and Born charges with their ground state (22 atoms, 3×3×3 k-mesh, further k-points of its own for the field's response): 21 s on 16 vCPUs (AMD EPYC).", "phono3py and FourPhonon, phonon Boltzmann transport with three-phonon scattering and randomly sampled four-phonon processes, after a fit of force constants to given forces (22 atoms, 375 three-phonon q-points): 4.2 min on 16 vCPUs (AMD EPYC).", "Together these used 9.2 vCPU-hours."]}}